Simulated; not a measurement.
{"film": "amorphous Si₂N₂O", "gas": "H₂S", "bond": "Si–O", "reaction": "Si–O + H₂S → Si–SH + H–O", "method": "Plane-wave PAW DFT in VASP 6.6.1, at Γ, in fixed periodic cells with one molecule and no spin. The learned potential PET-MAD, with D3(BJ), proposed paths from each bond's roomiest sides, chose the bonds that DFT repeats, and chose the optimiser's steps. r²SCAN+rVV10 converged every minimum and saddle on its own forces at 400 eV, and relaxed down both sides of each saddle. Vibrations, and the energies that an outcome or a doubt quotes, are also at those settings. The other energies are single points at those structures, at 600 eV and with harder PAW datasets for most non-metals, in r²SCAN+rVV10, r²SCAN, rev-vdW-DF2 and PBE0-D3(BJ), of which the last three may prefer other structures. The top and the products were also tried as a triplet and with opposed spins, in r²SCAN+rVV10.", "cells": "The film is modelled by 6 periodic cells, with no surface, which were chosen from 32 for a low energy, a wide gap and few dangling bonds. First the learned potential PET-MAD-S 1.6 quenched 1 from the melt at a median of about 60 K/ps, with springs to keep hot anions from pairing; learned NEP potentials quenched 5 from the melt at a median of about 4 K/ps and a chosen density, with springs against gas molecules, and the learned PET-MAD-S 1.6 annealed those. r²SCAN, in an earlier build of our DFT code, then aged each by keeping whichever of over 100 local disturbances lowered it, and r²SCAN+rVV10 relaxed it to zero stress. This record uses 3 of them, with their atoms relaxed again in VASP.", "atoms_in_a_cell": {"N": 44, "O": 22, "Si": 44}, "check_against_measurements": "These reactions missed our check against the literature, which is thin, and covers only H₂O and H₂ at Si–O, Ge–O, Si–Si and Si–N. With zero-point energies, r²SCAN+rVV10's lowest energies of reaction were 0.5 to 1.6 eV under four measured enthalpies, in silica, a sodium silicate and amorphous silicon, with one sign right. That mean error of 1.1 eV, or 530% of their size, misses both our first mark of 35% and the looser 0.3 eV that replaced it. Looking afterwards, we found each measured value between our lowest and typical ones, so these quickly made cells' most strained bonds are probably weaker than those that such measurements see. Only two of three measured orders were right, as H₂ came out harder to free from silicon than from its nitride. Two barriers met their mark of 25% on average, which says little: H₂'s release from silicon was 36% too high, and SiO₂'s typical barrier for H₂O matched a value that a model only extrapolates from the growth of cracks.", "known_errors": "In 14 such reactions of small molecules, all four functionals put the top too low against CCSD(T), by 0.16 to 0.23 eV on average (12 to 18%). So their agreement doesn't bound the error, and a rate may be 10³ to 10⁴ times too high at 25 °C, though tunnelling would raise the true one. Their energies of reaction were 0.03 to 0.05 eV off (4 to 8%). At 26 bonds in films, none of them a sulphide or selenide, our second DFT code agreed in r²SCAN+rVV10 to about 0.01 eV (1 to 2%). So did a 2×2×2 mesh, but for In₂O₃ and silicon's Si–Si, where it was 0.05 to 0.08 eV higher (3 to 13%). The search can miss the molecule's lowest pose near a bond, which leaves a barrier too low. The rest is by the learned potential. In a cell twice as wide, tops moved by 0.05 eV on average (3%) and products by 0.08 eV (13%), mostly down. The choice of random bonds leaves a typical value unsure by about 0.2 eV (11% of a top, and 27% of an energy of reaction), and a lowest value depends on these cells' few most strained bonds. In eight cases of silicon's compounds with no metal, a search with twice the effort moved no lowest or median top or energy of reaction by over 0.07 eV (7% of their mean size).", "definitions": "The molecule H–Y splits across one of the film's bonds M–X, to give M–Y and X–H. Here M is Si, X is O, and Y is the molecule's S. Energies over the free gas include the strain of making room in a cell of fixed volume, which a surface would spare, and which can outweigh the bonds' own energies in a dense film or for a large molecule. The molecule reacts alone, inside the film. A second molecule, a surface, a charge or a radical can lower the barrier greatly. Other reactions, as where H goes to an atom that isn't bonded to M, weren't searched, and may be easier or end lower. These products too may lie lower once they have moved further apart. The top is the path's highest saddle, and the barrier counts from the lowest minimum found before it, which is usually the intact molecule near the bond or bound to M. Its way through the film to that minimum isn't included, and may be the slower step. The potential also proposed other forms of the molecule and of the products near the path's two ends, and the ways between those and the path weren't followed. The energy of reaction is that of the products' lowest form found. Where the film relaxed lower once the gas was taken away, energies count from that. Rates are for one bond, by harmonic transition-state theory, with no tunnelling or back reaction. Only the molecule, M, X and X's own H vibrate, none more softly than 60 cm⁻¹. A prefactor goes with the barrier as given, and so holds the zero-point term. The rate at 1 bar is the rate once there times the chance that a molecule is there, in equilibrium with an ideal gas, and free energies have each gas at 1 bar. The film needn't last at these temperatures.", "search": "The cells have 133 such bonds. The potential searched 24 at random, and 24 more whose tops or products were their cell's lowest in a quicker look at the rest. At the random ones it found a saddle at 16, products that didn't last at 6, no path at 1 and the molecule splitting at another bond first at 1. Those counts aren't DFT's.", "summary_eV": {"the lowest top over the free gas": {"r²SCAN+rVV10": 0.64, "r²SCAN": 1.08, "rev-vdW-DF2": 0.61, "PBE0-D3(BJ)": 0.53, "note": "M and X stay bonded."}, "the barrier at the bond with the lowest top": {"r²SCAN+rVV10": 0.58, "r²SCAN": 0.58, "rev-vdW-DF2": 0.56, "PBE0-D3(BJ)": 0.6, "note": "M and X stay bonded."}, "the lowest energy of reaction": {"r²SCAN+rVV10": -0.05, "r²SCAN": 0.4, "rev-vdW-DF2": 0.01, "PBE0-D3(BJ)": -0.24, "note": "M and X stay bonded."}, "a typical top over the free gas": {"r²SCAN+rVV10": 3.59, "r²SCAN": 4.02, "rev-vdW-DF2": 3.54, "PBE0-D3(BJ)": 3.26, "note": "It's over 3 bonds. M and X stay bonded at 2 of them. A doubt at one of them: The path's stretches weren't all joined by saddles' own descents, so it may have a further hump."}, "a typical barrier": {"r²SCAN+rVV10": 2.31, "r²SCAN": 2.31, "rev-vdW-DF2": 2.24, "PBE0-D3(BJ)": 2.29, "note": "It's over 3 bonds. M and X stay bonded at 2 of them. A doubt at one of them: The path's stretches weren't all joined by saddles' own descents, so it may have a further hump."}, "a typical energy of reaction": {"r²SCAN+rVV10": 2.63, "r²SCAN": 3.07, "rev-vdW-DF2": 2.6, "PBE0-D3(BJ)": 2.29, "note": "It's over 3 bonds. M and X stay bonded at 2 of them."}}, "methods_agree_on": {"the sign of the lowest energy of reaction": false, "the sign of a typical energy of reaction": true, "the order of the bonds' tops": true, "the order of their energies of reaction": true}, "bonds": [{"cell": 1, "atoms_M_and_X": [74, 60], "chosen_for": "a low top", "outcome": "The path has one saddle. The barrier counts from another minimum of the molecule's, which lies 0.17 eV under the path's start. M and X stay bonded in the products.", "over_the_free_gas_and_the_bare_film_eV": {"before the top": {"r²SCAN+rVV10": 0.03, "r²SCAN": 0.48, "rev-vdW-DF2": 0.09, "PBE0-D3(BJ)": -0.1}, "top": {"r²SCAN+rVV10": 1.17, "r²SCAN": 1.62, "rev-vdW-DF2": 1.13, "PBE0-D3(BJ)": 1.04}, "products": {"r²SCAN+rVV10": 0.27, "r²SCAN": 0.72, "rev-vdW-DF2": 0.29, "PBE0-D3(BJ)": 0.07}}, "barrier_eV": {"r²SCAN+rVV10": 1.14, "r²SCAN": 1.14, "rev-vdW-DF2": 1.04, "PBE0-D3(BJ)": 1.14}, "r²SCAN+rVV10": {"zero-point_energies_to_add_eV": {"before the top": 0.09, "top": 0.0, "products": 0.16}, "top's_imaginary_wavenumber_with_the_rest_of_the_film_held_per_cm": 1102, "bare_film": {"M's_neighbours_Å": "O 1.62, O 1.63, O 1.63, N 1.75", "X's_neighbours_Å": "Si 1.63, Si 1.65", "angles_at_X_from_M_degrees": [122], "distances_Å": {"M–X": 1.63}, "Bader_charges": {"M": 3.19, "X": -1.63}, "gap_at_Γ_eV": {"r²SCAN+rVV10": 4.11, "PBE0-D3(BJ)": 5.91}}, "before the top": {"distances_Å": {"M–X": 1.63, "M–Y": 3.26, "Y–H": 1.34, "X–H": 3.99}, "Bader_charges": {"M": 3.19, "X": -1.63, "Y": -0.01, "H": 0.02}, "Y's_neighbours_Å": "H 1.34, H 1.34", "gap_at_Γ_eV": {"r²SCAN+rVV10": 3.99, "PBE0-D3(BJ)": 5.69}}, "top": {"distances_Å": {"M–X": 1.82, "M–Y": 2.31, "Y–H": 1.6, "X–H": 1.27}, "Bader_charges": {"M": 3.11, "X": -1.54, "Y": -0.46, "H": 0.46}, "gap_at_Γ_eV": {"r²SCAN+rVV10": 4.18, "PBE0-D3(BJ)": 5.96}}, "products": {"distances_Å": {"M–X": 1.96, "M–Y": 2.15, "Y–H": 2.55, "X–H": 0.99}, "Bader_charges": {"M": 3.09, "X": -1.52, "Y": -0.64, "H": 0.67}, "Y's_neighbours_Å": "H 1.34, Si 2.15", "gap_at_Γ_eV": {"r²SCAN+rVV10": 4.09, "PBE0-D3(BJ)": 5.83}}, "atoms_about_M_at_the_top_Å": "Si(M) 0.00 0.00 0.00; O -1.08 -0.37 1.19; O -1.08 -0.06 -1.25; N 0.48 1.67 -0.49; O(X) 1.38 -0.24 1.15; H(H) 1.72 -1.20 0.39; S(Y) 0.95 -1.94 -0.81; Si 1.33 1.35 -1.98; Si -2.31 0.71 1.33; H 1.47 -1.38 -1.91; Si -2.59 -0.58 -1.22; Si 1.32 -0.31 2.80; N 2.83 0.57 -1.71; N 0.05 0.64 3.46; O 3.85 -1.39 0.24; N 1.15 -1.89 3.52; Si 3.97 -0.61 -1.16; O -0.33 -4.42 -0.06; N 2.98 -0.20 3.36", "rates": {"25 °C": {"log10_prefactor_per_s": 14.0, "log10_rate_once_there_per_s": -5.3, "log10_rate_at_1_bar_per_s": -15.3, "its_range_over_the_methods": [-22.8, -13.0], "free_energy_of_reaction_eV": 0.92}, "400 °C": {"log10_prefactor_per_s": 13.2, "log10_rate_once_there_per_s": 4.6, "log10_rate_at_1_bar_per_s": -4.2, "its_range_over_the_methods": [-7.5, -3.2], "free_energy_of_reaction_eV": 1.55}, "900 °C": {"log10_prefactor_per_s": 12.9, "log10_rate_once_there_per_s": 8.0, "log10_rate_at_1_bar_per_s": -0.2, "its_range_over_the_methods": [-2.1, 0.4], "free_energy_of_reaction_eV": 2.35}}}}, {"cell": 1, "atoms_M_and_X": [74, 63], "chosen_for": "a low top and low products", "outcome": "The path has one saddle. M and X stay bonded in the products.", "over_the_free_gas_and_the_bare_film_eV": {"before the top": {"r²SCAN+rVV10": 0.06, "r²SCAN": 0.5, "rev-vdW-DF2": 0.05, "PBE0-D3(BJ)": -0.06}, "top": {"r²SCAN+rVV10": 0.64, "r²SCAN": 1.08, "rev-vdW-DF2": 0.61, "PBE0-D3(BJ)": 0.53}, "products": {"r²SCAN+rVV10": -0.05, "r²SCAN": 0.4, "rev-vdW-DF2": 0.01, "PBE0-D3(BJ)": -0.24}}, "barrier_eV": {"r²SCAN+rVV10": 0.58, "r²SCAN": 0.58, "rev-vdW-DF2": 0.56, "PBE0-D3(BJ)": 0.6}, "r²SCAN+rVV10": {"zero-point_energies_to_add_eV": {"before the top": 0.09, "top": 0.01, "products": 0.17}, "top's_imaginary_wavenumber_with_the_rest_of_the_film_held_per_cm": 907, "bare_film": {"M's_neighbours_Å": "O 1.62, O 1.63, O 1.63, N 1.75", "X's_neighbours_Å": "Si 1.63, Si 1.67", "angles_at_X_from_M_degrees": [120], "distances_Å": {"M–X": 1.63}, "Bader_charges": {"M": 3.19, "X": -1.62}, "gap_at_Γ_eV": {"r²SCAN+rVV10": 4.11, "PBE0-D3(BJ)": 5.91}}, "before the top": {"distances_Å": {"M–X": 1.67, "M–Y": 2.53, "Y–H": 1.34, "X–H": 2.45}, "Bader_charges": {"M": 3.13, "X": -1.65, "Y": -0.12, "H": 0.06}, "Y's_neighbours_Å": "H 1.34, H 1.37, Si 2.53", "gap_at_Γ_eV": {"r²SCAN+rVV10": 4.17, "PBE0-D3(BJ)": 5.95}}, "top": {"distances_Å": {"M–X": 1.81, "M–Y": 2.37, "Y–H": 1.53, "X–H": 1.3}, "Bader_charges": {"M": 3.1, "X": -1.55, "Y": -0.51, "H": 0.42}, "gap_at_Γ_eV": {"r²SCAN+rVV10": 4.18, "PBE0-D3(BJ)": 5.97}}, "products": {"distances_Å": {"M–X": 1.88, "M–Y": 2.16, "Y–H": 2.83, "X–H": 1.0}, "Bader_charges": {"M": 3.1, "X": -1.58, "Y": -0.61, "H": 0.68}, "Y's_neighbours_Å": "H 1.34, Si 2.16", "gap_at_Γ_eV": {"r²SCAN+rVV10": 4.21, "PBE0-D3(BJ)": 5.89}}, "atoms_about_M_at_the_top_Å": "Si(M) 0.00 0.00 0.00; O -1.22 -0.37 1.06; O 1.24 -0.09 1.11; N 0.27 1.66 -0.64; O(X) -1.15 -0.26 -1.37; H(H) -0.37 -1.20 -1.82; S(Y) 0.90 -1.81 -1.22; H 0.13 -2.68 -0.51; Si 1.16 1.34 -2.11; Si -2.44 0.71 1.23; Si 1.17 -0.29 2.70; Si -2.74 -0.61 -1.31; O 0.41 0.49 -3.29; N -3.50 0.34 -0.08; N -2.74 -2.30 -1.26; N -3.30 -0.01 -2.85", "rates": {"25 °C": {"log10_prefactor_per_s": 13.9, "log10_rate_once_there_per_s": 4.0, "log10_rate_at_1_bar_per_s": -6.4, "its_range_over_the_methods": [-13.9, -4.6], "free_energy_of_reaction_eV": 0.62}, "400 °C": {"log10_prefactor_per_s": 13.2, "log10_rate_once_there_per_s": 8.9, "log10_rate_at_1_bar_per_s": -0.3, "its_range_over_the_methods": [-3.7, 0.5], "free_energy_of_reaction_eV": 1.27}, "900 °C": {"log10_prefactor_per_s": 13.0, "log10_rate_once_there_per_s": 10.5, "log10_rate_at_1_bar_per_s": 2.0, "its_range_over_the_methods": [0.1, 2.4], "free_energy_of_reaction_eV": 2.11}}}}, {"cell": 2, "atoms_M_and_X": [100, 50], "chosen_for": "being typical", "outcome": "The path has 2 saddles. The barrier counts from another minimum of the molecule's, which lies 0.13 eV under the path's start. The molecule rests on another atom than M, and the barrier includes its move from there, where it may split more easily. The products' lowest form is 0.26 eV under the path's own end.", "over_the_free_gas_and_the_bare_film_eV": {"before the top": {"r²SCAN+rVV10": 0.82, "r²SCAN": 1.26, "rev-vdW-DF2": 0.83, "PBE0-D3(BJ)": 0.62}, "top": {"r²SCAN+rVV10": 3.45, "r²SCAN": 3.86, "rev-vdW-DF2": 3.39, "PBE0-D3(BJ)": 3.14}, "products": {"r²SCAN+rVV10": 2.81, "r²SCAN": 3.24, "rev-vdW-DF2": 2.75, "PBE0-D3(BJ)": 2.56}}, "barrier_eV": {"r²SCAN+rVV10": 2.63, "r²SCAN": 2.61, "rev-vdW-DF2": 2.56, "PBE0-D3(BJ)": 2.52}, "r²SCAN+rVV10": {"zero-point_energies_to_add_eV": {"before the top": 0.14, "top": 0.17, "products": 0.17}, "top's_imaginary_wavenumber_with_the_rest_of_the_film_held_per_cm": 30, "each_step's_start,_saddle_and_end_over_the_path's_start,_at_the_search's_settings,_eV": [[0.0, 2.48, 1.55], [2.04, 2.55, 2.19]], "bare_film": {"M's_neighbours_Å": "O 1.61, N 1.76, N 1.77, N 1.78", "X's_neighbours_Å": "Si 1.60, Si 1.61", "angles_at_X_from_M_degrees": [163], "distances_Å": {"M–X": 1.61}, "Bader_charges": {"M": 3.12, "X": -1.64}, "gap_at_Γ_eV": {"r²SCAN+rVV10": 3.6, "PBE0-D3(BJ)": 5.38}}, "before the top": {"distances_Å": {"M–X": 1.63, "M–Y": 3.21, "Y–H": 1.35, "X–H": 3.87}, "Bader_charges": {"M": 3.11, "X": -1.64, "Y": -0.09, "H": 0.01}, "Y's_neighbours_Å": "H 1.35, H 1.35, Si 2.52", "other_bonds_changed": {"made": {"Si–S(Y)": 1}}, "gap_at_Γ_eV": {"r²SCAN+rVV10": 3.64, "PBE0-D3(BJ)": 5.41}}, "top": {"distances_Å": {"M–X": 2.71, "M–Y": 2.15, "Y–H": 3.53, "X–H": 0.97}, "Bader_charges": {"M": 2.97, "X": -1.47, "Y": -0.77, "H": 0.66}, "other_bonds_changed": {"made": {"Si–S(Y)": 1}}, "gap_at_Γ_eV": {"r²SCAN+rVV10": 3.46, "PBE0-D3(BJ)": 5.24}}, "products": {"distances_Å": {"M–X": 3.33, "M–Y": 2.13, "Y–H": 3.7, "X–H": 0.97}, "Bader_charges": {"M": 2.97, "X": -1.45, "Y": -0.88, "H": 0.63}, "Y's_neighbours_Å": "H 1.38, Si 2.13, Si 2.22", "other_bonds_changed": {"made": {"Si–S(Y)": 1}}, "gap_at_Γ_eV": {"r²SCAN+rVV10": 3.42, "PBE0-D3(BJ)": 5.2}}, "atoms_about_M_at_the_top_Å": "Si(M) 0.00 0.00 0.00; N 0.75 -1.45 0.61; N -0.38 -0.04 -1.70; N 0.50 1.67 -0.20; S(Y) -2.00 0.49 0.61; Si 0.05 1.65 -1.90; H -2.49 -0.70 0.19; O(X) -0.58 -0.58 2.58; Si -1.32 -1.40 -2.08; Si 1.74 -1.53 2.10; H(H) -0.14 -0.50 3.45; Si -2.25 -0.38 2.74; O 1.81 -0.42 3.30; O -3.01 -1.83 2.54; O -3.67 0.53 2.48; N -1.98 -0.02 4.43; Si -1.70 1.62 4.65", "rates": {"25 °C": {"log10_prefactor_per_s": 12.2, "log10_rate_once_there_per_s": -32.3, "log10_rate_at_1_bar_per_s": -56.9, "its_range_over_the_methods": [-63.9, -51.8], "free_energy_of_reaction_eV": 3.47}, "400 °C": {"log10_prefactor_per_s": 12.6, "log10_rate_once_there_per_s": -7.1, "log10_rate_at_1_bar_per_s": -23.1, "its_range_over_the_methods": [-26.2, -20.8], "free_energy_of_reaction_eV": 4.13}, "900 °C": {"log10_prefactor_per_s": 12.7, "log10_rate_once_there_per_s": 1.4, "log10_rate_at_1_bar_per_s": -11.5, "its_range_over_the_methods": [-13.2, -10.1], "free_energy_of_reaction_eV": 4.97}}}, "doubts": ["Some of these results are doubtful; see the notes after them."], "notes_on_the_results": {"doubts": ["The path's stretches weren't all joined by saddles' own descents, so it may have a further hump."]}}, {"cell": 3, "atoms_M_and_X": [68, 66], "chosen_for": "being typical", "outcome": "The path has one saddle. The barrier counts from another minimum of the molecule's, which lies 0.13 eV under the path's start. That minimum was found close by in another search, which may not be among these runs. The molecule rests on another atom than M, and the barrier includes its move from there, where it may split more easily. M and X stay bonded in the products.", "over_the_free_gas_and_the_bare_film_eV": {"before the top": {"r²SCAN+rVV10": 1.5, "r²SCAN": 1.94, "rev-vdW-DF2": 1.54, "PBE0-D3(BJ)": 1.15}, "top": {"r²SCAN+rVV10": 3.77, "r²SCAN": 4.2, "rev-vdW-DF2": 3.78, "PBE0-D3(BJ)": 3.4}, "products": {"r²SCAN+rVV10": 2.4, "r²SCAN": 2.84, "rev-vdW-DF2": 2.44, "PBE0-D3(BJ)": 2.03}}, "barrier_eV": {"r²SCAN+rVV10": 2.26, "r²SCAN": 2.26, "rev-vdW-DF2": 2.25, "PBE0-D3(BJ)": 2.25}, "r²SCAN+rVV10": {"zero-point_energies_to_add_eV": {"before the top": 0.17, "top": 0.11, "products": 0.19}, "top's_imaginary_wavenumber_with_the_rest_of_the_film_held_per_cm": 246, "bare_film": {"M's_neighbours_Å": "O 1.64, N 1.74, N 1.75, N 1.76", "X's_neighbours_Å": "Si 1.63, Si 1.64", "angles_at_X_from_M_degrees": [133], "distances_Å": {"M–X": 1.64}, "Bader_charges": {"M": 3.12, "X": -1.64}, "gap_at_Γ_eV": {"r²SCAN+rVV10": 3.21, "PBE0-D3(BJ)": 4.96}}, "before the top": {"distances_Å": {"M–X": 1.63, "M–Y": 3.44, "Y–H": 1.34, "X–H": 2.38}, "Bader_charges": {"M": 3.12, "X": -1.63, "Y": -0.01, "H": 0.04}, "Y's_neighbours_Å": "H 1.34, H 1.36, Si 2.36", "other_bonds_changed": {"made": {"N–Si": 1, "Si–S(Y)": 1}}, "gap_at_Γ_eV": {"r²SCAN+rVV10": 3.35, "PBE0-D3(BJ)": 5.1}}, "top": {"distances_Å": {"M–X": 1.84, "M–Y": 2.44, "Y–H": 1.82, "X–H": 1.04}, "Bader_charges": {"M": 3.01, "X": -1.54, "Y": -0.53, "H": 0.59}, "gap_at_Γ_eV": {"r²SCAN+rVV10": 3.33, "PBE0-D3(BJ)": 5.06}}, "products": {"distances_Å": {"M–X": 1.84, "M–Y": 2.21, "Y–H": 3.55, "X–H": 0.98}, "Bader_charges": {"M": 3.04, "X": -1.52, "Y": -0.66, "H": 0.66}, "Y's_neighbours_Å": "H 1.35, Si 2.21", "gap_at_Γ_eV": {"r²SCAN+rVV10": 3.3, "PBE0-D3(BJ)": 5.03}}, "atoms_about_M_at_the_top_Å": "Si(M) 0.00 0.00 0.00; N 0.24 -1.21 1.25; N 0.53 1.25 1.13; N -1.51 0.64 -0.71; O(X) -0.05 -1.23 -1.36; H(H) 0.56 -0.60 -1.91; S(Y) 2.10 0.11 -1.24; Si 0.88 -0.01 2.31; H 2.26 -1.00 -0.51; Si -1.35 1.17 -2.40; O -0.15 0.45 -3.32; Si 0.46 -2.63 -2.10; O 2.50 2.63 -0.91; O -0.95 -3.32 -1.87; N 2.04 -3.24 -1.72; N 4.11 0.69 0.73; N 0.61 -2.19 -3.68; Si 3.86 2.09 -0.22; Si 0.06 -0.77 -4.47", "rates": {"25 °C": {"log10_prefactor_per_s": 13.9, "log10_rate_once_there_per_s": -24.3, "log10_rate_at_1_bar_per_s": -61.1, "its_range_over_the_methods": [-68.4, -54.9], "free_energy_of_reaction_eV": 3.09}, "400 °C": {"log10_prefactor_per_s": 13.7, "log10_rate_once_there_per_s": -3.3, "log10_rate_at_1_bar_per_s": -24.8, "its_range_over_the_methods": [-28.0, -22.0], "free_energy_of_reaction_eV": 3.76}, "900 °C": {"log10_prefactor_per_s": 13.6, "log10_rate_once_there_per_s": 3.9, "log10_rate_at_1_bar_per_s": -12.2, "its_range_over_the_methods": [-14.1, -10.7], "free_energy_of_reaction_eV": 4.61}}}}, {"cell": 3, "atoms_M_and_X": [71, 51], "chosen_for": "being typical", "outcome": "The path has 2 saddles. The molecule rests on another atom than M, and the barrier includes its move from there, where it may split more easily. The products' lowest form is 0.48 eV under the path's own end. M and X stay bonded in the products.", "over_the_free_gas_and_the_bare_film_eV": {"before the top": {"r²SCAN+rVV10": 1.5, "r²SCAN": 1.94, "rev-vdW-DF2": 1.54, "PBE0-D3(BJ)": 1.15}, "top": {"r²SCAN+rVV10": 3.54, "r²SCAN": 4.01, "rev-vdW-DF2": 3.46, "PBE0-D3(BJ)": 3.25}, "products": {"r²SCAN+rVV10": 2.69, "r²SCAN": 3.13, "rev-vdW-DF2": 2.61, "PBE0-D3(BJ)": 2.29}}, "barrier_eV": {"r²SCAN+rVV10": 2.04, "r²SCAN": 2.07, "rev-vdW-DF2": 1.92, "PBE0-D3(BJ)": 2.1}, "r²SCAN+rVV10": {"zero-point_energies_to_add_eV": {"before the top": 0.17, "top": 0.07, "products": 0.17}, "top's_imaginary_wavenumber_with_the_rest_of_the_film_held_per_cm": 329, "each_step's_start,_saddle_and_end_over_the_path's_start,_at_the_search's_settings,_eV": [[0.0, 2.03, 1.73], [1.73, 1.79, 1.63]], "bare_film": {"M's_neighbours_Å": "O 1.64, N 1.69, N 1.72, N 1.75", "X's_neighbours_Å": "Si 1.61, Si 1.64", "angles_at_X_from_M_degrees": [114], "distances_Å": {"M–X": 1.64}, "Bader_charges": {"M": 3.15, "X": -1.63}, "gap_at_Γ_eV": {"r²SCAN+rVV10": 3.21, "PBE0-D3(BJ)": 4.96}}, "before the top": {"distances_Å": {"M–X": 1.65, "M–Y": 3.4, "Y–H": 1.34, "X–H": 2.3}, "Bader_charges": {"M": 3.15, "X": -1.64, "Y": -0.01, "H": 0.04}, "Y's_neighbours_Å": "H 1.34, H 1.36, Si 2.36", "other_bonds_changed": {"made": {"N–Si": 1, "Si–S(Y)": 1}}, "gap_at_Γ_eV": {"r²SCAN+rVV10": 3.35, "PBE0-D3(BJ)": 5.1}}, "top": {"distances_Å": {"M–X": 1.89, "M–Y": 2.37, "Y–H": 1.82, "X–H": 1.08}, "Bader_charges": {"M": 3.03, "X": -1.54, "Y": -0.48, "H": 0.58}, "gap_at_Γ_eV": {"r²SCAN+rVV10": 3.25, "PBE0-D3(BJ)": 5.0}}, "products": {"distances_Å": {"M–X": 1.82, "M–Y": 2.39, "Y–H": 3.49, "X–H": 1.04}, "Bader_charges": {"M": 3.06, "X": -1.58, "Y": -0.68, "H": 0.68}, "Y's_neighbours_Å": "H 1.34, Si 2.27, Si 2.39", "other_bonds_changed": {"made": {"Si–S(Y)": 1}}, "gap_at_Γ_eV": {"r²SCAN+rVV10": 3.29, "PBE0-D3(BJ)": 5.04}}, "atoms_about_M_at_the_top_Å": "Si(M) 0.00 0.00 0.00; N 0.80 -0.34 -1.46; N -1.43 0.40 -0.90; N 0.62 1.63 0.50; O(X) -0.22 -0.37 1.84; H(H) -0.70 -1.32 1.65; S(Y) -0.43 -2.32 0.16; Si -0.64 -0.04 -2.33; H 0.87 -2.45 0.44; O 2.30 -0.75 1.12; Si 1.27 -0.82 2.42; Si -0.60 2.60 1.25; Si -2.82 0.99 -0.21; O 2.08 0.36 3.18; O -2.93 -2.58 -0.87; O -1.29 0.91 3.77; N 1.33 -2.33 3.16; N -2.13 -1.86 3.44; O -2.15 -4.06 1.31; N 0.79 -4.65 -1.06; Si -2.86 -3.19 2.48", "rates": {"25 °C": {"log10_prefactor_per_s": 14.6, "log10_rate_once_there_per_s": -19.9, "log10_rate_at_1_bar_per_s": -56.7, "its_range_over_the_methods": [-64.5, -51.7], "free_energy_of_reaction_eV": 3.36}, "400 °C": {"log10_prefactor_per_s": 14.0, "log10_rate_once_there_per_s": -1.3, "log10_rate_at_1_bar_per_s": -22.8, "its_range_over_the_methods": [-26.3, -20.6], "free_energy_of_reaction_eV": 4.05}, "900 °C": {"log10_prefactor_per_s": 13.8, "log10_rate_once_there_per_s": 5.1, "log10_rate_at_1_bar_per_s": -11.1, "its_range_over_the_methods": [-13.1, -9.8], "free_energy_of_reaction_eV": 4.95}}}}], "run_times": ["r²SCAN+rVV10 relaxation of the film alone, in VASP, 3 runs (110 atoms): 224 to 251 s each on 16 vCPUs (AMD EPYC, Intel Xeon).", "a search for the reaction's paths with the learned potential PET-MAD and D3(BJ), 3 runs (113 atoms): 3,196 to 3,762 s each on 8 vCPUs (Intel Xeon).", "r²SCAN+rVV10 search for the saddle and its two sides, in VASP, with the learned potential PET-MAD choosing the steps, 5 runs (113 atoms): 815 to 3,659 s each on 16 vCPUs (AMD EPYC, Intel Xeon).", "r²SCAN+rVV10 relaxation of the products, in VASP, with the learned potential PET-MAD choosing the steps, 5 runs (113 atoms): 144 to 229 s each on 16 vCPUs (AMD EPYC, Intel Xeon).", "single points in r²SCAN+rVV10, then rev-vdW-DF2, then r²SCAN, then PBE0-D3(BJ), in VASP, 18 runs (3 to 113 atoms): 213 to 1,691 s each on 16 vCPUs (AMD EPYC, Intel Xeon).", "r²SCAN+rVV10 vibrations of the reacting atoms, by finite differences, in VASP, 20 runs (110 to 113 atoms): 441 to 1,779 s each on 16 vCPUs (AMD EPYC, Intel Xeon).", "r²SCAN+rVV10 single points with no spin, opposed spins and as a triplet, in VASP, 10 runs (113 atoms): 409 to 1,895 s each on 16 vCPUs (AMD EPYC, Intel Xeon).", "r²SCAN+rVV10 relaxation of the film once the gas is taken out, in VASP, with the learned potential PET-MAD choosing the steps, 5 runs (110 atoms): 234 to 625 s each on 16 vCPUs (AMD EPYC, Intel Xeon).", "r²SCAN+rVV10 relaxation and vibrations of the free gas, in VASP (3 atoms): 383 s on 16 vCPUs (AMD EPYC)."]}